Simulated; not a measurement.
{"formula": "BaAlGeF", "space_group": "P4/nmm", "property": "shifts of the vibrations at Γ with pressure", "method": {"name": "harmonic modes at Γ, from force constants by perturbation theory in r²SCAN, in cells with 2% less and more volume, with the shape and atoms relaxed", "program": "The DFT code, with our own scripts for the modes and their slopes", "known_error": "In our only test on a metal, Sb, the slope was nearly twice the measured one, while in 14 insulators without moments, half of 62 measured slopes, all under 10 cm⁻¹ per GPa, were met within 0.4."}, "notes": ["A Grüneisen parameter is −d ln ν/d ln V, and a slope is that times the frequency over the bulk modulus, both at zero pressure and 0 K.", "In our tests, two codes' Grüneisen parameters differed by up to 0.15 for lines above 170 cm⁻¹, and mostly by up to 0.4 for those from 90 to 150, and none under 90 was compared. For a line near 90 cm⁻¹ that pressure softens fast, they were −5.9 and −4.4.", "In our tests on 20 non-magnetic metals in r²SCAN, 1.5 times the k-points along each axis changed the highest line's Grüneisen parameter by 3% or less in 18, and by 10 and 14% in the other two.", "The k-points can move a metal's low modes far: in our tests a denser mesh raised one by half in one metal, and made a large imaginary one real in another."], "caution": "Some of these results are doubtful; see the notes after them.", "values": {"highest_mode_slope_cm-1_per_GPa": 5.6, "highest_mode_gruneisen_parameter": 0.89, "least_gruneisen_parameter_of_modes_from_50_cm-1": -0.2, "modes": [{"frequency_cm-1": 65, "symmetry": "Eg", "allowed_in": "Raman", "gruneisen_parameter": -0.2, "slope_cm-1_per_GPa": -0.3, "kinetic_energy_and_motion": "Ge 64%, Ba 32%"}, {"frequency_cm-1": 76, "symmetry": "Eu", "allowed_in": "infrared", "gruneisen_parameter": 3.2, "slope_cm-1_per_GPa": 4.6, "kinetic_energy_and_motion": "Ge 42%, Ba 34%, Al 20%"}, {"frequency_cm-1": 85, "symmetry": "A2u", "allowed_in": "infrared", "gruneisen_parameter": 2.5, "slope_cm-1_per_GPa": 4.0, "kinetic_energy_and_motion": "Ge 48%, Ba 40%"}, {"frequency_cm-1": 93, "symmetry": "Eg", "allowed_in": "Raman", "gruneisen_parameter": 1.5, "slope_cm-1_per_GPa": 2.6, "kinetic_energy_and_motion": "Ba 67%, Ge 30%"}, {"frequency_cm-1": 135, "symmetry": "A1g", "allowed_in": "Raman", "gruneisen_parameter": 1.1, "slope_cm-1_per_GPa": 2.8, "kinetic_energy_and_motion": "Ba 90%"}, {"frequency_cm-1": 172, "symmetry": "A1g", "allowed_in": "Raman", "gruneisen_parameter": 0.96, "slope_cm-1_per_GPa": 3.1, "kinetic_energy_and_motion": "Ge 90%"}, {"frequency_cm-1": 203, "symmetry": "B1g", "allowed_in": "Raman", "gruneisen_parameter": 1.66, "slope_cm-1_per_GPa": 6.4, "kinetic_energy_and_motion": "F 95%; stretches Ba–F"}, {"frequency_cm-1": 204, "symmetry": "Eu", "allowed_in": "infrared", "gruneisen_parameter": 1.62, "slope_cm-1_per_GPa": 6.2, "kinetic_energy_and_motion": "F 88%; stretches Ba–F"}, {"frequency_cm-1": 221, "symmetry": "B1g", "allowed_in": "Raman", "gruneisen_parameter": 1.45, "slope_cm-1_per_GPa": 6.0, "kinetic_energy_and_motion": "Al 95%; stretches Al–Ge"}, {"frequency_cm-1": 227, "symmetry": "Eu", "allowed_in": "infrared", "gruneisen_parameter": 1.28, "slope_cm-1_per_GPa": 5.5, "kinetic_energy_and_motion": "Al 70%, Ge 30%; stretches Al–Ge"}, {"frequency_cm-1": 259, "symmetry": "A2u", "allowed_in": "infrared", "gruneisen_parameter": 1.28, "slope_cm-1_per_GPa": 6.2, "kinetic_energy_and_motion": "F 91%; stretches Ba–F"}, {"frequency_cm-1": 261, "symmetry": "Eg", "allowed_in": "Raman", "gruneisen_parameter": 1.2, "slope_cm-1_per_GPa": 5.9, "kinetic_energy_and_motion": "F 98%; stretches Ba–F"}, {"frequency_cm-1": 286, "symmetry": "Eg", "allowed_in": "Raman", "gruneisen_parameter": 1.34, "slope_cm-1_per_GPa": 7.2, "kinetic_energy_and_motion": "Al 94%; stretches Al–Ge"}, {"frequency_cm-1": 333, "symmetry": "A2u", "allowed_in": "infrared", "gruneisen_parameter": 0.89, "slope_cm-1_per_GPa": 5.6, "kinetic_energy_and_motion": "Al 75%, Ge 23%; stretches Al–Ge"}], "bulk_modulus_GPa": 53, "percent_change_of_axes_for_1_percent_of_volume": {"a": 0.28, "c": 0.44}}, "structure": {"origin_choice": 2, "cell": {"a": 4.227, "c": 9.894}, "sites": [["Ba", "2c", 0.25, 0.25, 0.3418], ["Al", "2a", 0.75, 0.25, 0], ["Ge", "2c", 0.25, 0.25, 0.8452], ["F", "2b", 0.75, 0.25, 0.5]], "relaxed_in": "r²SCAN", "starting_structure": "a calculated one from the Materials Project"}, "ground_state": {"method": "r²SCAN", "program": "dft", "energy_above_hull_meV_per_atom": 0, "magnetic_order": "none"}, "notes_on_the_results": {"notes": ["If it's really a metal, free electrons largely hide the infrared lines.", "A separate calculation of its harmonic spectrum, by frozen waves, found no imaginary mode at its own wavevectors.", "The remaining notes are on the crystal's structure and ground state.", "The ground state's bands, in r²SCAN, touch or overlap only slightly, and that functional can close a real gap."]}, "run_times": {"this_property": ["r²SCAN relaxation in a fixed cell, 5 runs (8 atoms, 486 k-points): from 8 s (3 steps) to 14 s (2 steps) on 16 vCPUs, summing to 54 s.", "r²SCAN DFPT Γ-point phonons with their ground state, 3 runs (8 atoms, 486 k-points): 2.2 to 3.2 min each on 16 vCPUs, summing to 8.5 min.", "Together these used 2.5 vCPU-hours."]}}